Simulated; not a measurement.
{"material": "amorphous C₆₃Si₁₇H₁₃O₇ at 2.606 g/cm³", "family": "covalent amorphous films", "design": {"base": "C", "second": "Si", "second_percent": 17, "third": "O", "third_percent": 7, "fourth": "H", "fourth_percent": 13, "packing": 94}, "nominal_atomic_percent": {"C": 63.0, "H": 13.0, "O": 7.0, "Si": 17.0}, "method": "One cell of this glass, which learned potentials quenched from the melt and DFT then relaxed. One cell's values scatter about the glass's. Springs hindered gas molecules from forming while it was hot, and O from bonding to C or H. The density is an input. So fast a quench leaves far more dangling bonds than a real film has, and the composition may really crystallise or unmix. VASP then calculated the cells in r²SCAN+rVV10 at one k-point, without spin. A cell counts as relaxed if no force is over 0.15 eV/Å. A learned potential proposes how the ions follow a strain or a field, and directions in which it slides are pinned. That can leave one cell's modulus a fifth too high. The moduli are Voigt's averages, an upper bound. Neighbours are counted within 0.4 Å of the sum of their covalent radii but not across four-membered rings, and their means are over the atoms other than hydrogen. The mean bond length averages each kind of bond's median, and leaves out bonds to hydrogen. The formation energy is from the elements' crystals and molecules, whose runs had their own cutoff and k-meshes, with no correction. The electrons' responses are plain r²SCAN's. The spectrum is of independent electrons on a finer mesh, with the empty bands raised by HSE06's shift. The index is at 633 nm, from ε∞ in a finite field, with that spectrum's dispersion. A defect's absorption can pull a cell's index below √ε∞.", "check_against_measurements": {"summary": "Against measurements on deposited films, at their measured densities, this method's mean error, and its root-mean-square error in a change, were: Young's modulus 15% high and 31% (9 cases, and 4 with no value); index 31% high and 76% (10 cases, and 7 with no value); dielectric constant κ 4% low and 23% (13 cases, and 1 with no value). Over amorphous materials of all sorts, they were 1% high and 2% for 50 bond lengths, and 1% high and 13% for 53 coordination numbers. The index did no better than predicting no change. No formation energy or thermal conductivity was compared.", "properties": {"Young's modulus": {"bar": "missed, with an error in a change of 31%, against a bar of 22% and 143% for predicting no change", "least_change_taken_as_resolved": "37%"}, "dielectric constant κ": {"bar": "missed, with an error in a change of 23%, against a bar of 15% and 40% for predicting no change", "least_change_taken_as_resolved": "27%"}, "mean bond length": {"bar": "missed, with an error in a change of 2.7% among films, against a bar of 2% and 22% for predicting no change", "least_change_taken_as_resolved": "4%"}, "mean coordination number": {"bar": "missed, with an error in a change of 13% (15% among films), against a bar of 10% and 69% for predicting no change", "least_change_taken_as_resolved": "17%"}}, "failed": {"refractive index": "an error in a change of 76%, against a bar of 3.5% and 18% for predicting no change"}}, "atoms_in_the_cell": {"C": 67, "H": 14, "O": 7, "Si": 18}, "density_g_per_cm3": 2.606, "youngs_modulus_gpa": 241.385, "mean_coordination": 3.435, "mean_bond_length_angstrom": 1.642, "formation_energy_ev_per_atom": 0.06, "pressure_gpa": 7.894, "bulk_modulus_gpa": 164.739, "shear_modulus_gpa": 96.109, "hse06_gap_between_levels_at_gamma_ev": 0.535, "failures": ["It gave no response to a field. The electrons didn't reach self-consistency."], "structure_from_the_learned_potential": {"cubic_cell_side_angstrom": 9.709, "positions_angstrom": {"C": [[8.669, 7.116, 8.816], [4.039, 9.643, 4.696], [6.657, 4.409, 7.146], [2.117, 3.941, 6.894], [1.136, 0.461, 3.704], [4.169, 8.318, 2.617], [2.855, 6.176, 7.673], [3.845, 2.472, 5.801], [2.243, 1.298, 0.86], [0.248, 6.798, 8.436], [4.834, 5.005, 4.796], [4.197, 1.387, 6.703], [4.681, 7.333, 6.249], [5.095, 0.519, 8.711], [4.604, 5.443, 0.242], [5.499, 0.702, 0.339], [9.18, 0.687, 1.165], [4.48, 4.223, 0.957], [5.072, 6.224, 4.192], [3.263, 7.553, 0.036], [5.389, 5.414, 8.829], [6.489, 9.623, 0.807], [3.444, 3.785, 6.395], [9.46, 3.516, 6.807], [9.583, 5.682, 1.484], [1.246, 7.898, 8.4], [2.761, 2.295, 4.766], [3.023, 8.817, 0.578], [1.858, 5.188, 7.519], [2.583, 7.263, 8.578], [9.199, 4.676, 7.549], [4.825, 1.722, 1.206], [0.946, 9.058, 9.309], [6.05, 7.998, 8.796], [4.517, 7.09, 2.035], [8.35, 2.749, 6.305], [3.473, 1.072, 1.805], [5.498, 6.279, 2.795], [4.975, 2.967, 8.654], [1.353, 3.24, 2.395], [4.247, 0.068, 6.113], [7.005, 8.607, 9.659], [8.382, 0.266, 2.391], [3.575, 9.256, 1.745], [6.262, 6.606, 8.392], [0.54, 5.541, 7.898], [1.038, 3.039, 6.603], [4.082, 4.968, 6.018], [8.363, 8.324, 9.513], [6.9, 3.19, 6.31], [2.197, 0.13, 9.592], [5.178, 8.917, 8.169], [7.892, 5.002, 7.843], [7.654, 6.198, 8.498], [4.858, 3.89, 3.874], [9.43, 9.246, 0.193], [6.905, 0.054, 2.207], [3.853, 6.166, 6.71], [4.149, 6.713, 0.769], [4.726, 1.645, 7.972], [4.676, 2.988, 0.349], [4.378, 8.484, 4.037], [8.323, 6.418, 1.861], [5.6, 4.184, 8.19], [4.714, 7.38, 4.803], [8.775, 1.462, 5.783], [4.637, 8.667, 6.886]], "H": [[1.585, 7.223, 3.189], [6.418, 6.855, 2.761], [9.492, 5.221, 0.506], [8.055, 6.202, 2.895], [0.768, 6.308, 1.443], [0.488, 8.156, 2.084], [7.491, 6.098, 1.242], [7.208, 0.653, 7.674], [8.373, 7.49, 1.753], [2.176, 4.1, 9.467], [2.623, 0.389, 8.614], [6.419, 2.428, 6.946], [6.514, 8.94, 2.801], [8.477, 1.108, 3.102]], "O": [[7.051, 8.928, 4.941], [1.558, 0.18, 6.385], [0.051, 5.303, 4.186], [7.557, 6.543, 5.491], [2.534, 5.216, 3.948], [9.098, 8.394, 6.401], [1.515, 7.227, 5.579]], "Si": [[7.641, 3.372, 1.97], [8.325, 7.913, 5.049], [9.642, 4.372, 2.77], [1.541, 3.032, 0.528], [7.11, 0.753, 5.422], [8.598, 1.283, 7.712], [5.627, 4.502, 2.333], [8.907, 2.328, 0.145], [6.301, 6.207, 6.502], [1.378, 6.272, 4.255], [6.174, 1.718, 2.662], [9.637, 8.828, 3.251], [0.92, 1.383, 2.152], [5.629, 2.518, 4.856], [2.834, 3.65, 3.571], [2.951, 0.907, 3.66], [0.998, 8.407, 6.593], [1.071, 1.494, 5.449]]}}, "structure_relaxed_by_dft": {"cubic_cell_side_angstrom": 9.709, "positions_angstrom": {"C": [[8.645, 7.159, 8.766], [4.074, 9.673, 4.697], [6.676, 4.381, 7.179], [2.143, 3.919, 6.987], [1.136, 0.435, 3.688], [4.169, 8.341, 2.618], [2.836, 6.194, 7.655], [3.829, 2.47, 5.821], [2.244, 1.318, 0.822], [0.23, 6.834, 8.411], [4.886, 5.003, 4.84], [4.215, 1.391, 6.718], [4.67, 7.338, 6.263], [5.088, 0.517, 8.739], [4.573, 5.448, 0.254], [5.481, 0.695, 0.371], [9.149, 0.692, 1.159], [4.461, 4.225, 0.982], [5.059, 6.229, 4.209], [3.222, 7.55, 0.032], [5.375, 5.417, 8.846], [6.476, 9.611, 0.833], [3.425, 3.777, 6.412], [9.449, 3.572, 6.77], [9.537, 5.652, 1.445], [1.229, 7.921, 8.387], [2.729, 2.318, 4.784], [2.993, 8.818, 0.579], [1.855, 5.189, 7.533], [2.576, 7.307, 8.541], [9.186, 4.726, 7.539], [4.811, 1.719, 1.237], [0.927, 9.105, 9.254], [6.009, 7.987, 8.833], [4.497, 7.108, 2.036], [8.384, 2.823, 6.205], [3.444, 1.077, 1.798], [5.478, 6.299, 2.804], [4.98, 2.959, 8.686], [1.35, 3.223, 2.418], [4.285, 0.077, 6.12], [6.987, 8.604, 9.677], [8.372, 0.265, 2.415], [3.535, 9.263, 1.75], [6.23, 6.602, 8.414], [0.528, 5.566, 7.906], [1.044, 2.939, 6.754], [4.082, 4.958, 6.04], [8.349, 8.354, 9.487], [6.944, 3.146, 6.386], [2.202, 0.144, 9.555], [5.135, 8.906, 8.21], [7.876, 5.026, 7.837], [7.624, 6.235, 8.468], [4.93, 3.876, 3.92], [9.418, 9.269, 0.175], [6.898, 0.035, 2.238], [3.841, 6.169, 6.71], [4.114, 6.718, 0.776], [4.739, 1.651, 7.995], [4.679, 2.987, 0.378], [4.416, 8.511, 4.031], [8.27, 6.383, 1.83], [5.611, 4.174, 8.22], [4.704, 7.397, 4.809], [8.808, 1.496, 5.821], [4.616, 8.655, 6.915]], "H": [[1.617, 7.232, 3.131], [6.397, 6.884, 2.771], [9.442, 5.19, 0.466], [7.988, 6.144, 2.86], [0.718, 6.292, 1.409], [0.429, 8.077, 2.071], [7.438, 6.084, 1.191], [6.896, 0.412, 7.175], [8.34, 7.459, 1.765], [2.103, 4.186, 9.535], [2.659, 0.369, 8.581], [6.575, 2.36, 7.069], [6.519, 8.915, 2.831], [8.474, 1.097, 3.14]], "O": [[7.076, 8.942, 4.918], [1.599, 0.173, 6.333], [0.112, 5.308, 4.156], [7.599, 6.508, 5.452], [2.599, 5.217, 3.881], [9.121, 8.424, 6.343], [1.533, 7.225, 5.538]], "Si": [[7.607, 3.35, 2.05], [8.329, 7.904, 5.018], [9.654, 4.364, 2.765], [1.533, 3.052, 0.546], [7.146, 0.641, 5.732], [9.512, 1.725, 7.704], [5.619, 4.518, 2.357], [8.856, 2.352, 0.214], [6.304, 6.14, 6.394], [1.448, 6.282, 4.208], [6.124, 1.673, 2.693], [9.625, 8.813, 3.221], [0.931, 1.374, 2.138], [5.654, 2.445, 4.917], [2.855, 3.632, 3.549], [2.954, 0.912, 3.672], [1.019, 8.403, 6.552], [1.072, 1.469, 5.372]]}}, "run_times": ["melt and quenches on learned NEPs in LAMMPS, and an anneal on PET-MAD-S 1.6, 6 runs (106 to 111 atoms): 7,233 to 7,722 s each on 4 vCPUs (AMD EPYC).", "r²SCAN+rVV10 relaxation in VASP, 4 runs (106 to 111 atoms): 364 to 994 s each on 16 vCPUs (AMD EPYC).", "r²SCAN response to a field in VASP, with no result, 2 runs: 56 to 3,150 s each on 16 vCPUs (AMD EPYC).", "r²SCAN+rVV10 elastic constants in VASP, 4 runs (106 to 111 atoms): 743 to 1,104 s each on 16 vCPUs (AMD EPYC).", "HSE06 levels in VASP, 3 runs (106 to 111 atoms): 83 to 393 s each on 16 vCPUs (AMD EPYC).", "r²SCAN optical spectrum in VASP, 3 runs (106 to 111 atoms): 203 to 426 s each on 16 vCPUs (AMD EPYC, Intel Xeon).", "r²SCAN response to a field in VASP (110 atoms): 2,185 s on 16 vCPUs (AMD EPYC).", "r²SCAN+rVV10 force constants in VASP (110 atoms): 564 s on 16 vCPUs (AMD EPYC)."]}